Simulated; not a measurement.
{"formula": "Li8InO6", "space_group": "R-3", "property": "optical response and colour of a metal", "method": {"name": "r²SCAN", "program": "dft", "known_error": "In our tests on 21 metals, its reflectance near 633 nm missed the measured one by 4 percentage points in the median, but by 19 to 28 in copper, TiN and AuAl₂, and in an earlier test by 38 in VN."}, "notes": ["The spectrum is that of independent particles, without local fields or spin–orbit coupling. The free electrons' damping isn't calculated, but taken as 0.1 eV. The transitions between bands are smeared by 0.1 eV, and their lifetimes, which would smooth peaks and dips, are left out.", "A reflectance is a flat surface's at normal incidence, and the colour is that of its mirror reflection in daylight. They and ε are means over polarisations. The film is free-standing and has that mean ε, and the sunlight is AM1.5G. The sphere is far smaller than the wavelength, and a value for a range is a mean over photon energy. The dip is the lowest clear local minimum from 390 to 750 nm, and its place is only rough.", "These are the figures of the magnetic order that is given, and can change much with that order. The plasma energy and colour can be far off if the moments are false.", "The lowest plasmon is taken as the first energy at which ε₁ rises through zero with an ε₂ under 2, or under 5 if that zero is sharp. The strongest peak of energy loss can lie far higher."], "caution": "The crystal's structure or ground state is in some doubt; see the notes after the results.", "structure": {"cell": {"a": 5.475, "c": 15.5}, "sites": [["Li", "6c", 0, 0, 0.3454], ["Li", "18f", 0.0169, 0.3655, 0.8795], ["In", "3a", 0, 0, 0], ["O", "18f", 0.0086, 0.3548, 0.7502]], "relaxed_in": "r²SCAN", "starting_structure": "a calculated one from the Open Quantum Materials Database"}, "values": {"unscreened_plasma_energy_of_free_electrons_eV": 1.34, "polarisation_of_plasmon_and_onset": "none, as they are those of the mean ε", "lowest_plasmon_eV": 1.48, "interband_onset_eV": null, "width_of_clear_window_above_plasmon_eV": 1.05, "reflectance_percent": {"450 nm": 4, "550 nm": 4, "633 nm": 2, "650 nm": 1}, "permittivity_at_633_nm": {"ε1": 1.5, "ε2": 0.37}, "dip_in_reflectance": {"wavelength_nm": 690, "reflectance_percent": 1}, "interband_ε2": {"0.5 eV": 10, "0.75 eV": 3.4, "1 eV": 2.0, "1.25 eV": 1.4, "1.5 eV": 0.82, "2 eV": 0.34, "3 eV": 0.41, "5 eV": 0.0}, "colour_CIELAB": {"L*": 23, "a*": -15, "b*": -3, "C*": 15}, "sunlight_absorbed_by_an_opaque_piece_percent": 80, "daylight_through_a_10_nm_film_percent": 94, "width_of_hyperbolic_range_eV": 0.0, "absorption_of_a_small_sphere_in_water_um2_per_um3": {"400 to 700 nm": 5.3, "700 to 1350 nm": 18}, "mean_interband_ε2_from_800_to_2500_nm": 2.8}, "ground_state": {"method": "r²SCAN", "program": "dft", "energy_above_hull_meV_per_atom": 59, "magnetic_order": "ferromagnetic", "kind_of_order_is_decided_in_this_method": false}, "notes_on_the_results": {"notes": ["With the transitions between bands, the lowest plasmon lies at 1.48 eV, where the mean ε₁ rises through zero and ε₂, with the free electrons' part, is 0.94. By axis, the lowest plasmons are: 1.44 eV across c and 1.52 eV along c.", "Up to 8 eV, the mean ε₂ of the transitions between bands has local peaks of 1.1 at 2.6 eV and 1.9 at 7.0 eV. It is already over 1 at 0.3 eV, the lowest energy that is looked at, so no onset is given. But it falls under 1 higher up. Counting only energies below 5 eV, it stays there longest from 2.70 eV, and that stretch ends at 6.31 eV. It stays under 1 from the plasmon up to 2.52 eV, which is a clear window of 1.05 eV.", "Between 0.5 and 5 eV, a small sphere of it in water absorbs with its most prominent peak at 0.99 eV, where its cross-section for each volume is 41 μm² per μm³ and ε is −2.6 + 2.1i. The sphere's plasmon needs ε₁ near −3.5 and a small ε₂.", "From 1.45 eV to 1.51 eV, ε₁ is negative for one polarisation and positive for another. But to count as hyperbolic it has to be larger in size than ε₂ in both, and no such range is 0.05 eV wide. Within that stretch it comes nearest at 1.49 eV, where ε is 0.14 + 0.84i across c and −0.12 + 1.0i along c.", "The remaining notes are on the crystal's structure and ground state.", "DFT often gives a metal weak moments that the real one lacks, so this one's may not be real.", "The ground state's Fermi level lies about 0.2 eV below a gap of about 4.9 eV, with 1 hole between them for every 15 atoms. The crystal's carriers and moments are those of holes in its anions' p bands. A functional without exact exchange spreads such holes too far, and so can a hybrid on the same symmetric structure. A real crystal would probably trap them, on single anions or in bonds between two, and not be a magnetic metal."]}, "run_times": {"this_property": ["r²SCAN single point with independent-particle optics (15 atoms, 9×9×9 k-mesh, 85 bands, k·p interpolation between the k-points, spin-polarised): 42 s on 16 vCPUs (Intel Xeon)."]}}